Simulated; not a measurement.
{"material": "amorphous Y₀.₆Zr₀.₄O₁.₇ on GaN", "family": "amorphous insulators on GaN and silicon carbide", "design": {"channel": "GaN", "host": "Y", "guest": "Zr", "share": 0.4, "nitrogen": 0}, "what": "one periodic stack of amorphous Y₀.₆Zr₀.₄O₁.₇ and GaN(0001), with two interfaces", "formula": "Ga120Y24Zr16H18N120O77", "method": "Quenched from the melt with the learned potential PET-MAD, and partly relaxed in r²SCAN with the channel's inner planes held. The barriers use this stack's line-up, HSE06 edges for the channel, and dielectric-dependent PBE0 edges for the vibrating glass. The channel is two mirrored halves, whose backs are capped with hydrogen and face each other across a gap.", "check_against_measurements": {"summary": "Barriers for holes were compared with 18 photoemission values from three groups, mostly of simple oxides on GaN. A change of insulator within one group's values was 0.63 eV off, against 1.03 eV for predicting no change, but among the metal oxides alone it was hardly better than predicting no change. Barriers for electrons failed the same check (1.6 eV off, no better than no change), and oxynitrides, the interface's own dipole and the other properties are unchecked.", "properties": {"barrier for holes": {"bar": "missed, with an error in a change of 0.63 eV, where 0.5 was allowed and predicting no change gives 1.03", "least_change_taken_as_resolved": "0.65 eV"}}, "failed": {"barrier for electrons": "an error in a change of 1.63 eV, against a bar of 0.50 and 1.60 for predicting no change"}}, "known_limit": "Against 12 measured cases on GaN and SiC, ten of this method's conduction edges were within about 0.8 eV, as often high as low. MgO's was about 3 eV too low, and that of an oxide of Al and Ti 1.5 eV too high. So a change in the barrier for electrons between insulators was no better than predicting none.", "caveats": ["By our own rule, a cell is partly crystallised if its cations' strongest Bragg peak is over half a perfect crystal's. Glassy ones have 0.15 to 0.4 of it, and some lie between.", "The hybrid's gaps of these glasses can miss those of real films by about 2 eV either way. Silica's is 9.9 eV against a measured 8.9 (Afanas'ev and Stesmans, 2000), and MgO's barriers on GaN are 2.3 eV for holes and 0.1 for electrons, against a measured 1.2 and 2.8 (Supardan and colleagues, 2019)."], "quench_ps": 13.8, "partly_crystallised": false, "strongest_bragg_peak_of_the_cations": 0.207, "barriers_ev": {"electrons": 1.443, "holes": 1.235}, "r2scan_gap_at_one_k_point_ev": 2.35, "largest_force_left_ev_angstrom": 0.341, "structure_from_learned_potential": {"lattice_angstrom": [[9.567, 5.524, 0.0], [-9.567, 5.524, 0.0], [0.0, 0.0, 45.691]], "sites_fractional": [["Ga", 0.9935, 0.4947, 0.6152], ["Ga", 0.1693, 0.8299, 0.6118], ["Ga", 0.9962, 0.9972, 0.6127], ["Ga", 0.1646, 0.3336, 0.6133], ["Ga", 0.331, 0.6611, 0.6134], ["Ga", 0.3271, 0.161, 0.6141], ["Ga", 0.4923, 0.4928, 0.615], ["Ga", 0.6657, 0.8318, 0.6137], ["Ga", 0.5042, 0.002, 0.6143], ["Ga", 0.6602, 0.3303, 0.6148], ["Ga", 0.8263, 0.6595, 0.6136], ["Ga", 0.8378, 0.1683, 0.6129], ["N", 0.1628, 0.6592, 0.6], ["N", 0.3362, 0.9995, 0.5999], ["N", 0.1633, 0.1651, 0.5998], ["N", 0.332, 0.4971, 0.5994], ["N", 0.4981, 0.8315, 0.6005], ["N", 0.4944, 0.3292, 0.6001], ["N", 0.6599, 0.662, 0.6008], ["N", 0.8299, 0.9968, 0.5991], ["N", 0.6685, 0.1682, 0.6005], ["N", 0.8274, 0.4953, 0.5999], ["N", 0.9975, 0.8279, 0.6004], ["N", 0.0, 0.3343, 0.5992], ["Ga", 0.1658, 0.6647, 0.5573], ["Ga", 0.3344, 0.0005, 0.5571], ["Ga", 0.1666, 0.1668, 0.5572], ["Ga", 0.3335, 0.4995, 0.557], ["Ga", 0.4999, 0.8333, 0.5575], ["Ga", 0.4995, 0.333, 0.5575], ["Ga", 0.6654, 0.6657, 0.5576], ["Ga", 0.8328, 0.9995, 0.5568], ["Ga", 0.667, 0.1673, 0.5575], ["Ga", 0.8327, 0.4991, 0.5574], ["Ga", 0.9993, 0.8324, 0.5573], ["Ga", 0.0003, 0.334, 0.557], ["N", 0.0, 0.5, 0.5432], ["N", 0.1667, 0.8333, 0.5432], ["N", 0.0, 0.0, 0.5432], ["N", 0.1667, 0.3333, 0.5432], ["N", 0.3333, 0.6667, 0.5432], ["N", 0.3333, 0.1667, 0.5432], ["N", 0.5, 0.5, 0.5432], ["N", 0.6667, 0.8333, 0.5432], ["N", 0.5, 0.0, 0.5432], ["N", 0.6667, 0.3333, 0.5432], ["N", 0.8333, 0.6667, 0.5432], ["N", 0.8333, 0.1667, 0.5432], ["Ga", 0.0, 0.5, 0.5004], ["Ga", 0.1667, 0.8333, 0.5004], ["Ga", 0.0, 0.0, 0.5004], ["Ga", 0.1667, 0.3333, 0.5004], ["Ga", 0.3333, 0.6667, 0.5004], ["Ga", 0.3333, 0.1667, 0.5004], ["Ga", 0.5, 0.5, 0.5004], ["Ga", 0.6667, 0.8333, 0.5004], ["Ga", 0.5, 0.0, 0.5004], ["Ga", 0.6667, 0.3333, 0.5004], ["Ga", 0.8333, 0.6667, 0.5004], ["Ga", 0.8333, 0.1667, 0.5004], ["N", 0.1667, 0.6667, 0.4864], ["N", 0.3333, 1.0, 0.4864], ["N", 0.1667, 0.1667, 0.4864], ["N", 0.3333, 0.5, 0.4864], ["N", 0.5, 0.8333, 0.4864], ["N", 0.5, 0.3333, 0.4864], ["N", 0.6667, 0.6667, 0.4864], ["N", 0.8333, 1.0, 0.4864], ["N", 0.6667, 0.1667, 0.4864], ["N", 0.8333, 0.5, 0.4864], ["N", 0.0, 0.8333, 0.4864], ["N", 1.0, 0.3333, 0.4864], ["Ga", 0.1667, 0.6667, 0.4435], ["Ga", 0.3333, 1.0, 0.4435], ["Ga", 0.1667, 0.1667, 0.4435], ["Ga", 0.3333, 0.5, 0.4435], ["Ga", 0.5, 0.8333, 0.4435], ["Ga", 0.5, 0.3333, 0.4435], ["Ga", 0.6667, 0.6667, 0.4435], ["Ga", 0.8333, 1.0, 0.4435], ["Ga", 0.6667, 0.1667, 0.4435], ["Ga", 0.8333, 0.5, 0.4435], ["Ga", 0.0, 0.8333, 0.4435], ["Ga", 1.0, 0.3333, 0.4435], ["N", 0.0, 0.5, 0.4295], ["N", 0.1667, 0.8333, 0.4295], ["N", 0.0, 0.0, 0.4295], ["N", 0.1667, 0.3333, 0.4295], ["N", 0.3333, 0.6667, 0.4295], ["N", 0.3333, 0.1667, 0.4295], ["N", 0.5, 0.5, 0.4295], ["N", 0.6667, 0.8333, 0.4295], ["N", 0.5, 0.0, 0.4295], ["N", 0.6667, 0.3333, 0.4295], ["N", 0.8333, 0.6667, 0.4295], ["N", 0.8333, 0.1667, 0.4295], ["Ga", 0.0, 0.5, 0.3867], ["Ga", 0.1667, 0.8333, 0.3867], ["Ga", 0.0, 0.0, 0.3867], ["Ga", 0.1667, 0.3333, 0.3867], ["Ga", 0.3333, 0.6667, 0.3867], ["Ga", 0.3333, 0.1667, 0.3867], ["Ga", 0.5, 0.5, 0.3867], ["Ga", 0.6667, 0.8333, 0.3867], ["Ga", 0.5, 0.0, 0.3867], ["Ga", 0.6667, 0.3333, 0.3867], ["Ga", 0.8333, 0.6667, 0.3867], ["Ga", 0.8333, 0.1667, 0.3867], ["N", 0.1667, 0.6667, 0.3727], ["N", 0.3333, 1.0, 0.3727], ["N", 0.1667, 0.1667, 0.3727], ["N", 0.3333, 0.5, 0.3727], ["N", 0.5, 0.8333, 0.3727], ["N", 0.5, 0.3333, 0.3727], ["N", 0.6667, 0.6667, 0.3727], ["N", 0.8333, 1.0, 0.3727], ["N", 0.6667, 0.1667, 0.3727], ["N", 0.8333, 0.5, 0.3727], ["N", 0.0, 0.8333, 0.3727], ["N", 1.0, 0.3333, 0.3727], ["H", 0.3333, 1.0, 0.3504], ["H", 0.1667, 0.1667, 0.3504], ["H", 0.3333, 0.5, 0.3504], ["H", 0.5, 0.8333, 0.3504], ["H", 0.6667, 0.6667, 0.3504], ["H", 0.6667, 0.1667, 0.3504], ["H", 0.8333, 0.5, 0.3504], ["H", 0.0, 0.8333, 0.3504], ["H", 1.0, 0.3333, 0.3504], ["Ga", 0.0087, 0.5081, 0.0011], ["Ga", 0.1725, 0.8383, 0.0009], ["Ga", 0.0037, 0.0073, 0.0004], ["Ga", 0.174, 0.34, 0.9986], ["Ga", 0.3373, 0.6725, 0.0025], ["Ga", 0.3368, 0.168, 0.9989], ["Ga", 0.5012, 0.5004, 0.9999], ["Ga", 0.6699, 0.8378, 0.0077], ["Ga", 0.4987, 0.0042, 0.9987], ["Ga", 0.6741, 0.3459, 0.9966], ["Ga", 0.8429, 0.6789, 0.9992], ["Ga", 0.8338, 0.1781, 0.9977], ["N", 0.1729, 0.673, 0.0156], ["N", 0.3369, 0.0036, 0.0148], ["N", 0.1716, 0.1735, 0.0136], ["N", 0.3377, 0.5045, 0.0142], ["N", 0.5044, 0.8407, 0.015], ["N", 0.5056, 0.3376, 0.0131], ["N", 0.6689, 0.6689, 0.0139], ["N", 0.8347, 0.0091, 0.0134], ["N", 0.6666, 0.1741, 0.012], ["N", 0.8389, 0.5092, 0.0134], ["N", 0.0063, 0.8421, 0.0145], ["N", 0.0045, 0.3359, 0.0133], ["Ga", 0.1667, 0.6674, 0.0576], ["Ga", 0.3338, 0.0006, 0.0569], ["Ga", 0.1683, 0.1682, 0.0563], ["Ga", 0.3334, 0.4995, 0.0569], ["Ga", 0.499, 0.8347, 0.0579], ["Ga", 0.5012, 0.3331, 0.056], ["Ga", 0.6669, 0.6648, 0.0574], ["Ga", 0.8357, 0.0035, 0.0573], ["Ga", 0.6666, 0.1681, 0.0556], ["Ga", 0.8334, 0.5005, 0.0562], ["Ga", 0.001, 0.8343, 0.0568], ["Ga", 0.001, 0.3333, 0.0563], ["N", 0.0, 0.5, 0.0708], ["N", 0.1667, 0.8333, 0.0708], ["N", 0.0, 0.0, 0.0708], ["N", 0.1667, 0.3333, 0.0708], ["N", 0.3333, 0.6667, 0.0708], ["N", 0.3333, 0.1667, 0.0708], ["N", 0.5, 0.5, 0.0708], ["N", 0.6667, 0.8333, 0.0708], ["N", 0.5, 0.0, 0.0708], ["N", 0.6667, 0.3333, 0.0708], ["N", 0.8333, 0.6667, 0.0708], ["N", 0.8333, 0.1667, 0.0708], ["Ga", 0.0, 0.5, 0.1137], ["Ga", 0.1667, 0.8333, 0.1137], ["Ga", 0.0, 0.0, 0.1137], ["Ga", 0.1667, 0.3333, 0.1137], ["Ga", 0.3333, 0.6667, 0.1137], ["Ga", 0.3333, 0.1667, 0.1137], ["Ga", 0.5, 0.5, 0.1137], ["Ga", 0.6667, 0.8333, 0.1137], ["Ga", 0.5, 0.0, 0.1137], ["Ga", 0.6667, 0.3333, 0.1137], ["Ga", 0.8333, 0.6667, 0.1137], ["Ga", 0.8333, 0.1667, 0.1137], ["N", 0.1667, 0.6667, 0.1277], ["N", 0.3333, 1.0, 0.1277], ["N", 0.1667, 0.1667, 0.1277], ["N", 0.3333, 0.5, 0.1277], ["N", 0.5, 0.8333, 0.1277], ["N", 0.5, 0.3333, 0.1277], ["N", 0.6667, 0.6667, 0.1277], ["N", 0.8333, 1.0, 0.1277], ["N", 0.6667, 0.1667, 0.1277], ["N", 0.8333, 0.5, 0.1277], ["N", 0.0, 0.8333, 0.1277], ["N", 1.0, 0.3333, 0.1277], ["Ga", 0.1667, 0.6667, 0.1705], ["Ga", 0.3333, 1.0, 0.1705], ["Ga", 0.1667, 0.1667, 0.1705], ["Ga", 0.3333, 0.5, 0.1705], ["Ga", 0.5, 0.8333, 0.1705], ["Ga", 0.5, 0.3333, 0.1705], ["Ga", 0.6667, 0.6667, 0.1705], ["Ga", 0.8333, 1.0, 0.1705], ["Ga", 0.6667, 0.1667, 0.1705], ["Ga", 0.8333, 0.5, 0.1705], ["Ga", 0.0, 0.8333, 0.1705], ["Ga", 1.0, 0.3333, 0.1705], ["N", 0.0, 0.5, 0.1845], ["N", 0.1667, 0.8333, 0.1845], ["N", 0.0, 0.0, 0.1845], ["N", 0.1667, 0.3333, 0.1845], ["N", 0.3333, 0.6667, 0.1845], ["N", 0.3333, 0.1667, 0.1845], ["N", 0.5, 0.5, 0.1845], ["N", 0.6667, 0.8333, 0.1845], ["N", 0.5, 0.0, 0.1845], ["N", 0.6667, 0.3333, 0.1845], ["N", 0.8333, 0.6667, 0.1845], ["N", 0.8333, 0.1667, 0.1845], ["Ga", 0.0, 0.5, 0.2274], ["Ga", 0.1667, 0.8333, 0.2274], ["Ga", 0.0, 0.0, 0.2274], ["Ga", 0.1667, 0.3333, 0.2274], ["Ga", 0.3333, 0.6667, 0.2274], ["Ga", 0.3333, 0.1667, 0.2274], ["Ga", 0.5, 0.5, 0.2274], ["Ga", 0.6667, 0.8333, 0.2274], ["Ga", 0.5, 0.0, 0.2274], ["Ga", 0.6667, 0.3333, 0.2274], ["Ga", 0.8333, 0.6667, 0.2274], ["Ga", 0.8333, 0.1667, 0.2274], ["N", 0.1667, 0.6667, 0.2414], ["N", 0.3333, 1.0, 0.2414], ["N", 0.1667, 0.1667, 0.2414], ["N", 0.3333, 0.5, 0.2414], ["N", 0.5, 0.8333, 0.2414], ["N", 0.5, 0.3333, 0.2414], ["N", 0.6667, 0.6667, 0.2414], ["N", 0.8333, 1.0, 0.2414], ["N", 0.6667, 0.1667, 0.2414], ["N", 0.8333, 0.5, 0.2414], ["N", 0.0, 0.8333, 0.2414], ["N", 1.0, 0.3333, 0.2414], ["H", 0.3333, 1.0, 0.2637], ["H", 0.1667, 0.1667, 0.2637], ["H", 0.3333, 0.5, 0.2637], ["H", 0.5, 0.8333, 0.2637], ["H", 0.6667, 0.6667, 0.2637], ["H", 0.6667, 0.1667, 0.2637], ["H", 0.8333, 0.5, 0.2637], ["H", 0.0, 0.8333, 0.2637], ["H", 1.0, 0.3333, 0.2637], ["O", 0.4979, 0.5007, 0.9587], ["Zr", 0.4485, 0.3023, 0.6811], ["Zr", 0.5982, 0.3007, 0.8653], ["Zr", 0.627, 0.1126, 0.8127], ["Y", 0.0142, 0.8222, 0.6734], ["O", 0.4507, 0.589, 0.7094], ["O", 0.5626, 0.423, 0.8949], ["O", 0.4351, 0.1389, 0.8925], ["O", 0.9359, 0.6943, 0.8245], ["O", 0.3161, 0.5749, 0.7608], ["O", 0.1631, 0.3493, 0.6536], ["Y", 0.5103, 0.0364, 0.7385], ["O", 0.6177, 0.1996, 0.7729], ["O", 0.3405, 0.5719, 0.8475], ["Zr", 0.2681, 0.4984, 0.6854], ["Y", 0.3827, 0.9603, 0.8654], ["Y", 0.936, 0.4994, 0.8107], ["O", 0.6774, 0.8401, 0.6555], ["O", 0.0449, 0.9635, 0.7107], ["Zr", 0.1684, 0.4736, 0.8746], ["O", 0.6351, 0.468, 0.7055], ["O", 0.3079, 0.4128, 0.8983], ["O", 0.8296, 0.2035, 0.9571], ["O", 0.2604, 0.6215, 0.9093], ["O", 0.3077, 0.0575, 0.7772], ["Y", 0.6432, 0.6531, 0.6828], ["O", 0.4018, 0.3533, 0.7717], ["O", 0.4769, 0.9046, 0.9025], ["O", 0.7068, 0.3879, 0.9561], ["O", 0.6335, 0.3322, 0.6555], ["O", 0.1552, 0.1205, 0.8177], ["Zr", 0.2233, 0.035, 0.7362], ["O", 0.1121, 0.8182, 0.7535], ["Y", 0.5922, 0.3632, 0.7492], ["O", 0.454, 0.3709, 0.8409], ["O", 0.1807, 0.6942, 0.7976], ["O", 0.3202, 0.1588, 0.6544], ["O", 0.0453, 0.5345, 0.8546], ["O", 0.8118, 0.6506, 0.6545], ["O", 0.7476, 0.4211, 0.8389], ["Y", 0.6905, 0.5684, 0.9314], ["O", 0.7376, 0.2988, 0.8993], ["Zr", 0.7042, 0.0118, 0.676], ["Y", 0.0703, 0.0516, 0.864], ["Y", 0.8868, 0.6806, 0.7452], ["O", 0.2363, 0.6459, 0.7086], ["O", 0.8125, 0.0878, 0.7706], ["O", 0.8573, 0.1591, 0.6527], ["Zr", 0.5158, 0.7309, 0.7425], ["O", 0.8463, 0.7224, 0.9602], ["O", 0.9142, 0.8453, 0.8893], ["Zr", 0.3559, 0.539, 0.9357], ["Zr", 0.3145, 0.8105, 0.9324], ["O", 0.4189, 0.8361, 0.761], ["O", 0.1867, 0.83, 0.6519], ["Y", 0.8844, 0.9725, 0.7442], ["O", 0.996, 0.991, 0.6527], ["O", 0.1704, 0.9187, 0.8491], ["O", 0.2858, 0.3117, 0.7035], ["O", 0.6335, 0.1227, 0.858], ["Y", 0.3873, 0.7027, 0.8065], ["Zr", 0.8913, 0.4295, 0.9318], ["Y", 0.1169, 0.8724, 0.8021], ["Zr", 0.3549, 0.2252, 0.8072], ["O", 0.5808, 0.7226, 0.783], ["O", 0.7501, 0.301, 0.7144], ["O", 0.3588, 0.6866, 0.9622], ["O", 0.4725, 0.4781, 0.6564], ["O", 0.8013, 0.0641, 0.9049], ["O", 0.9927, 0.0187, 0.9608], ["O", 0.1998, 0.3593, 0.9571], ["Y", 0.0554, 0.1662, 0.6821], ["O", 0.534, 0.0026, 0.6552], ["O", 0.0997, 0.3662, 0.7162], ["O", 0.4308, 0.188, 0.7211], ["O", 0.1328, 0.1079, 0.9089], ["O", 0.3356, 0.6517, 0.6539], ["O", 0.0779, 0.2793, 0.8548], ["Y", 0.8575, 0.2252, 0.8686], ["O", 0.1198, 0.1422, 0.7536], ["O", 0.5608, 0.9026, 0.7106], ["O", 0.9321, 0.6382, 0.7028], ["O", 0.9533, 0.4724, 0.6543], ["Y", 0.038, 0.8789, 0.9342], ["O", 0.0057, 0.3606, 0.9062], ["Zr", 0.4822, 0.5279, 0.869], ["O", 0.1913, 0.8362, 0.9023], ["Y", 0.0071, 0.7082, 0.8715], ["O", 0.8589, 0.094, 0.7085], ["O", 0.8421, 0.2528, 0.8185], ["O", 0.8956, 0.5937, 0.9121], ["Y", 0.3553, 0.2417, 0.9201], ["O", 0.913, 0.8521, 0.7804], ["Y", 0.0029, 0.1848, 0.9338], ["Zr", 0.1881, 0.6797, 0.7508], ["O", 0.9811, 0.5252, 0.7575], ["O", 0.6378, 0.6928, 0.8484], ["O", 0.4882, 0.9123, 0.8231], ["Y", 0.3459, 0.8299, 0.6787], ["O", 0.3431, 0.1563, 0.96], ["O", 0.3056, 0.9258, 0.7158], ["O", 0.0315, 0.5183, 0.9619], ["O", 0.7383, 0.5362, 0.7764], ["Y", 0.74, 0.6894, 0.8075], ["Y", 0.6306, 0.0991, 0.9247], ["Y", 0.7261, 0.864, 0.8816], ["O", 0.7237, 0.7639, 0.7269], ["Y", 0.9759, 0.1622, 0.8066], ["O", 0.4717, 0.155, 0.8278], ["Y", 0.9046, 0.2924, 0.7428], ["Zr", 0.8084, 0.4513, 0.682], ["O", 0.0812, 0.3428, 0.7773], ["Zr", 0.23, 0.3588, 0.75], ["O", 0.1775, 0.8333, 0.9607], ["O", 0.4827, 0.9754, 0.9589], ["O", 0.5613, 0.6599, 0.9079], ["O", 0.8631, 0.0141, 0.8463]]}, "structure_after_r2scan": {"lattice_angstrom": [[9.567, 5.524, 0.0], [-9.567, 5.524, 0.0], [0.0, 0.0, 45.691]], "sites_fractional": [["Ga", 0.9951, 0.494, 0.6154], ["Ga", 0.1657, 0.8276, 0.6119], ["Ga", 0.9967, 0.9971, 0.6133], ["Ga", 0.1637, 0.3311, 0.6144], ["Ga", 0.3296, 0.662, 0.6139], ["Ga", 0.3281, 0.1582, 0.6131], ["Ga", 0.4902, 0.4898, 0.6145], ["Ga", 0.6638, 0.8295, 0.6134], ["Ga", 0.5012, 0.9969, 0.6155], ["Ga", 0.6603, 0.3284, 0.6145], ["Ga", 0.8286, 0.6606, 0.6138], ["Ga", 0.8318, 0.1616, 0.6154], ["N", 0.1622, 0.6581, 0.5998], ["N", 0.3351, 0.9952, 0.5997], ["N", 0.1643, 0.1648, 0.5999], ["N", 0.3295, 0.4964, 0.6], ["N", 0.4966, 0.829, 0.6003], ["N", 0.4951, 0.3281, 0.5998], ["N", 0.6597, 0.6594, 0.6009], ["N", 0.8293, 0.9954, 0.5996], ["N", 0.6658, 0.164, 0.6012], ["N", 0.8286, 0.4945, 0.6003], ["N", 0.9966, 0.8287, 0.6], ["N", 0.9959, 0.3283, 0.6006], ["Ga", 0.1658, 0.6647, 0.5573], ["Ga", 0.3345, 0.9997, 0.5572], ["Ga", 0.1665, 0.167, 0.5573], ["Ga", 0.3329, 0.4995, 0.5574], ["Ga", 0.4994, 0.8331, 0.5575], ["Ga", 0.4998, 0.333, 0.5573], ["Ga", 0.6656, 0.6656, 0.5577], ["Ga", 0.8329, 0.9999, 0.5573], ["Ga", 0.6667, 0.1664, 0.558], ["Ga", 0.8329, 0.4992, 0.5576], ["Ga", 0.9992, 0.8327, 0.5573], ["Ga", 0.9993, 0.3327, 0.5579], ["N", 0.0, 0.5, 0.5432], ["N", 0.1667, 0.8333, 0.5432], ["N", 0.0, 0.0, 0.5432], ["N", 0.1667, 0.3333, 0.5432], ["N", 0.3333, 0.6667, 0.5432], ["N", 0.3333, 0.1667, 0.5432], ["N", 0.5, 0.5, 0.5432], ["N", 0.6667, 0.8333, 0.5432], ["N", 0.5, 0.0, 0.5432], ["N", 0.6667, 0.3333, 0.5432], ["N", 0.8333, 0.6667, 0.5432], ["N", 0.8333, 0.1667, 0.5432], ["Ga", 0.0, 0.5, 0.5004], ["Ga", 0.1667, 0.8333, 0.5004], ["Ga", 0.0, 0.0, 0.5004], ["Ga", 0.1667, 0.3333, 0.5004], ["Ga", 0.3333, 0.6667, 0.5004], ["Ga", 0.3333, 0.1667, 0.5004], ["Ga", 0.5, 0.5, 0.5004], ["Ga", 0.6667, 0.8333, 0.5004], ["Ga", 0.5, 0.0, 0.5004], ["Ga", 0.6667, 0.3333, 0.5004], ["Ga", 0.8333, 0.6667, 0.5004], ["Ga", 0.8333, 0.1667, 0.5004], ["N", 0.1667, 0.6667, 0.4864], ["N", 0.3333, 1.0, 0.4864], ["N", 0.1667, 0.1667, 0.4864], ["N", 0.3333, 0.5, 0.4864], ["N", 0.5, 0.8333, 0.4864], ["N", 0.5, 0.3333, 0.4864], ["N", 0.6667, 0.6667, 0.4864], ["N", 0.8333, 1.0, 0.4864], ["N", 0.6667, 0.1667, 0.4864], ["N", 0.8333, 0.5, 0.4864], ["N", 0.0, 0.8333, 0.4864], ["N", 1.0, 0.3333, 0.4864], ["Ga", 0.1667, 0.6667, 0.4435], ["Ga", 0.3333, 1.0, 0.4435], ["Ga", 0.1667, 0.1667, 0.4435], ["Ga", 0.3333, 0.5, 0.4435], ["Ga", 0.5, 0.8333, 0.4435], ["Ga", 0.5, 0.3333, 0.4435], ["Ga", 0.6667, 0.6667, 0.4435], ["Ga", 0.8333, 1.0, 0.4435], ["Ga", 0.6667, 0.1667, 0.4435], ["Ga", 0.8333, 0.5, 0.4435], ["Ga", 0.0, 0.8333, 0.4435], ["Ga", 1.0, 0.3333, 0.4435], ["N", 0.0, 0.5, 0.4295], ["N", 0.1667, 0.8333, 0.4295], ["N", 0.0, 0.0, 0.4295], ["N", 0.1667, 0.3333, 0.4295], ["N", 0.3333, 0.6667, 0.4295], ["N", 0.3333, 0.1667, 0.4295], ["N", 0.5, 0.5, 0.4295], ["N", 0.6667, 0.8333, 0.4295], ["N", 0.5, 0.0, 0.4295], ["N", 0.6667, 0.3333, 0.4295], ["N", 0.8333, 0.6667, 0.4295], ["N", 0.8333, 0.1667, 0.4295], ["Ga", 0.0, 0.5, 0.3867], ["Ga", 0.1667, 0.8333, 0.3867], ["Ga", 0.0, 0.0, 0.3867], ["Ga", 0.1667, 0.3333, 0.3867], ["Ga", 0.3333, 0.6667, 0.3867], ["Ga", 0.3333, 0.1667, 0.3867], ["Ga", 0.5, 0.5, 0.3867], ["Ga", 0.6667, 0.8333, 0.3867], ["Ga", 0.5, 0.0, 0.3867], ["Ga", 0.6667, 0.3333, 0.3867], ["Ga", 0.8333, 0.6667, 0.3867], ["Ga", 0.8333, 0.1667, 0.3867], ["N", 0.1667, 0.6667, 0.3727], ["N", 0.3333, 1.0, 0.3727], ["N", 0.1667, 0.1667, 0.3727], ["N", 0.3333, 0.5, 0.3727], ["N", 0.5, 0.8333, 0.3727], ["N", 0.5, 0.3333, 0.3727], ["N", 0.6667, 0.6667, 0.3727], ["N", 0.8333, 1.0, 0.3727], ["N", 0.6667, 0.1667, 0.3727], ["N", 0.8333, 0.5, 0.3727], ["N", 0.0, 0.8333, 0.3727], ["N", 1.0, 0.3333, 0.3727], ["H", 0.3333, 1.0, 0.3504], ["H", 0.1667, 0.1667, 0.3504], ["H", 0.3333, 0.5, 0.3504], ["H", 0.5, 0.8333, 0.3504], ["H", 0.6667, 0.6667, 0.3504], ["H", 0.6667, 0.1667, 0.3504], ["H", 0.8333, 0.5, 0.3504], ["H", 0.0, 0.8333, 0.3504], ["H", 1.0, 0.3333, 0.3504], ["Ga", 0.0064, 0.506, 0.0011], ["Ga", 0.172, 0.8373, 0.0006], ["Ga", 0.0029, 0.0034, 1.0], ["Ga", 0.1665, 0.3328, 0.001], ["Ga", 0.3357, 0.6717, 0.003], ["Ga", 0.3377, 0.1684, 0.9984], ["Ga", 0.5001, 0.5006, 0.9992], ["Ga", 0.6689, 0.8366, 0.0074], ["Ga", 0.498, 0.0027, 0.9978], ["Ga", 0.6732, 0.3447, 0.997], ["Ga", 0.8412, 0.6759, 0.9989], ["Ga", 0.8325, 0.1737, 0.9978], ["N", 0.1709, 0.6717, 0.0156], ["N", 0.337, 0.0033, 0.0144], ["N", 0.1706, 0.1691, 0.014], ["N", 0.3349, 0.5016, 0.014], ["N", 0.5036, 0.8397, 0.0149], ["N", 0.5051, 0.3387, 0.013], ["N", 0.6678, 0.6679, 0.0136], ["N", 0.8348, 0.0066, 0.0136], ["N", 0.6658, 0.1722, 0.0119], ["N", 0.8384, 0.508, 0.0138], ["N", 0.0051, 0.8391, 0.0144], ["N", 0.0001, 0.3334, 0.0141], ["Ga", 0.1663, 0.6674, 0.0575], ["Ga", 0.3339, 0.0007, 0.0565], ["Ga", 0.1681, 0.167, 0.0565], ["Ga", 0.3335, 0.4994, 0.0569], ["Ga", 0.4992, 0.835, 0.0578], ["Ga", 0.501, 0.3333, 0.0559], ["Ga", 0.6668, 0.6646, 0.0572], ["Ga", 0.8357, 0.0033, 0.0572], ["Ga", 0.6661, 0.1678, 0.0554], ["Ga", 0.8334, 0.5006, 0.0562], ["Ga", 0.0009, 0.8338, 0.0567], ["Ga", 0.9998, 0.3331, 0.0567], ["N", 0.0, 0.5, 0.0708], ["N", 0.1667, 0.8333, 0.0708], ["N", 0.0, 0.0, 0.0708], ["N", 0.1667, 0.3333, 0.0708], ["N", 0.3333, 0.6667, 0.0708], ["N", 0.3333, 0.1667, 0.0708], ["N", 0.5, 0.5, 0.0708], ["N", 0.6667, 0.8333, 0.0708], ["N", 0.5, 0.0, 0.0708], ["N", 0.6667, 0.3333, 0.0708], ["N", 0.8333, 0.6667, 0.0708], ["N", 0.8333, 0.1667, 0.0708], ["Ga", 0.0, 0.5, 0.1137], ["Ga", 0.1667, 0.8333, 0.1137], ["Ga", 0.0, 0.0, 0.1137], ["Ga", 0.1667, 0.3333, 0.1137], ["Ga", 0.3333, 0.6667, 0.1137], ["Ga", 0.3333, 0.1667, 0.1137], ["Ga", 0.5, 0.5, 0.1137], ["Ga", 0.6667, 0.8333, 0.1137], ["Ga", 0.5, 0.0, 0.1137], ["Ga", 0.6667, 0.3333, 0.1137], ["Ga", 0.8333, 0.6667, 0.1137], ["Ga", 0.8333, 0.1667, 0.1137], ["N", 0.1667, 0.6667, 0.1277], ["N", 0.3333, 1.0, 0.1277], ["N", 0.1667, 0.1667, 0.1277], ["N", 0.3333, 0.5, 0.1277], ["N", 0.5, 0.8333, 0.1277], ["N", 0.5, 0.3333, 0.1277], ["N", 0.6667, 0.6667, 0.1277], ["N", 0.8333, 1.0, 0.1277], ["N", 0.6667, 0.1667, 0.1277], ["N", 0.8333, 0.5, 0.1277], ["N", 0.0, 0.8333, 0.1277], ["N", 1.0, 0.3333, 0.1277], ["Ga", 0.1667, 0.6667, 0.1705], ["Ga", 0.3333, 1.0, 0.1705], ["Ga", 0.1667, 0.1667, 0.1705], ["Ga", 0.3333, 0.5, 0.1705], ["Ga", 0.5, 0.8333, 0.1705], ["Ga", 0.5, 0.3333, 0.1705], ["Ga", 0.6667, 0.6667, 0.1705], ["Ga", 0.8333, 1.0, 0.1705], ["Ga", 0.6667, 0.1667, 0.1705], ["Ga", 0.8333, 0.5, 0.1705], ["Ga", 0.0, 0.8333, 0.1705], ["Ga", 1.0, 0.3333, 0.1705], ["N", 0.0, 0.5, 0.1845], ["N", 0.1667, 0.8333, 0.1845], ["N", 0.0, 0.0, 0.1845], ["N", 0.1667, 0.3333, 0.1845], ["N", 0.3333, 0.6667, 0.1845], ["N", 0.3333, 0.1667, 0.1845], ["N", 0.5, 0.5, 0.1845], ["N", 0.6667, 0.8333, 0.1845], ["N", 0.5, 0.0, 0.1845], ["N", 0.6667, 0.3333, 0.1845], ["N", 0.8333, 0.6667, 0.1845], ["N", 0.8333, 0.1667, 0.1845], ["Ga", 0.0, 0.5, 0.2274], ["Ga", 0.1667, 0.8333, 0.2274], ["Ga", 0.0, 0.0, 0.2274], ["Ga", 0.1667, 0.3333, 0.2274], ["Ga", 0.3333, 0.6667, 0.2274], ["Ga", 0.3333, 0.1667, 0.2274], ["Ga", 0.5, 0.5, 0.2274], ["Ga", 0.6667, 0.8333, 0.2274], ["Ga", 0.5, 0.0, 0.2274], ["Ga", 0.6667, 0.3333, 0.2274], ["Ga", 0.8333, 0.6667, 0.2274], ["Ga", 0.8333, 0.1667, 0.2274], ["N", 0.1667, 0.6667, 0.2414], ["N", 0.3333, 1.0, 0.2414], ["N", 0.1667, 0.1667, 0.2414], ["N", 0.3333, 0.5, 0.2414], ["N", 0.5, 0.8333, 0.2414], ["N", 0.5, 0.3333, 0.2414], ["N", 0.6667, 0.6667, 0.2414], ["N", 0.8333, 1.0, 0.2414], ["N", 0.6667, 0.1667, 0.2414], ["N", 0.8333, 0.5, 0.2414], ["N", 0.0, 0.8333, 0.2414], ["N", 1.0, 0.3333, 0.2414], ["H", 0.3333, 1.0, 0.2637], ["H", 0.1667, 0.1667, 0.2637], ["H", 0.3333, 0.5, 0.2637], ["H", 0.5, 0.8333, 0.2637], ["H", 0.6667, 0.6667, 0.2637], ["H", 0.6667, 0.1667, 0.2637], ["H", 0.8333, 0.5, 0.2637], ["H", 0.0, 0.8333, 0.2637], ["H", 1.0, 0.3333, 0.2637], ["O", 0.4945, 0.5088, 0.9578], ["Zr", 0.4546, 0.2921, 0.6798], ["Zr", 0.5981, 0.2882, 0.8625], ["Zr", 0.6608, 0.1014, 0.8084], ["Y", 0.0257, 0.8435, 0.6774], ["O", 0.435, 0.5497, 0.7104], ["O", 0.5654, 0.4084, 0.894], ["O", 0.4102, 0.1296, 0.8825], ["O", 0.9451, 0.6858, 0.8213], ["O", 0.3562, 0.5595, 0.7658], ["O", 0.1619, 0.3445, 0.655], ["Y", 0.4325, 0.9905, 0.7464], ["O", 0.621, 0.1685, 0.7685], ["O", 0.3513, 0.5607, 0.8496], ["Zr", 0.2665, 0.5039, 0.6849], ["Y", 0.3972, 0.9506, 0.8608], ["Y", 0.9583, 0.4919, 0.8142], ["O", 0.6625, 0.8258, 0.6545], ["O", 0.0216, 0.9823, 0.7127], ["Zr", 0.1822, 0.4633, 0.8758], ["O", 0.6313, 0.4609, 0.7026], ["O", 0.3263, 0.4138, 0.9008], ["O", 0.8288, 0.1841, 0.957], ["O", 0.2653, 0.6128, 0.9104], ["O", 0.3002, 0.0532, 0.7718], ["Y", 0.6399, 0.6419, 0.6804], ["O", 0.4102, 0.3336, 0.7662], ["O", 0.4711, 0.9001, 0.9012], ["O", 0.7103, 0.39, 0.9574], ["O", 0.6413, 0.3326, 0.6552], ["O", 0.1894, 0.128, 0.818], ["Zr", 0.2193, 0.0803, 0.7307], ["O", 0.1442, 0.7704, 0.7624], ["Y", 0.6167, 0.3518, 0.7443], ["O", 0.4868, 0.377, 0.8372], ["O", 0.2044, 0.6355, 0.8061], ["O", 0.3325, 0.1497, 0.6529], ["O", 0.0534, 0.5202, 0.8588], ["O", 0.8195, 0.654, 0.6545], ["O", 0.7841, 0.4187, 0.8475], ["Y", 0.6901, 0.5639, 0.9301], ["O", 0.7249, 0.2742, 0.9026], ["Zr", 0.6802, 0.9809, 0.6805], ["Y", 0.0976, 0.0449, 0.863], ["Y", 0.9282, 0.6575, 0.7485], ["O", 0.2723, 0.6566, 0.7151], ["O", 0.819, 0.0842, 0.7773], ["O", 0.8311, 0.1363, 0.6556], ["Zr", 0.5003, 0.7264, 0.7375], ["O", 0.8449, 0.7144, 0.9599], ["O", 0.9311, 0.8418, 0.8862], ["Zr", 0.3219, 0.5106, 0.9403], ["Zr", 0.3131, 0.8039, 0.9316], ["O", 0.411, 0.8061, 0.7665], ["O", 0.1724, 0.8214, 0.6515], ["Y", 0.8485, 0.9462, 0.7465], ["O", 0.9993, 0.9991, 0.6531], ["O", 0.1811, 0.8994, 0.8465], ["O", 0.2654, 0.2565, 0.7065], ["O", 0.6462, 0.1216, 0.8557], ["Y", 0.4406, 0.6974, 0.8084], ["Zr", 0.8854, 0.4193, 0.9323], ["Y", 0.1237, 0.883, 0.8], ["Zr", 0.3833, 0.2278, 0.8039], ["O", 0.6324, 0.7602, 0.773], ["O", 0.7947, 0.3575, 0.7175], ["O", 0.3519, 0.6798, 0.9629], ["O", 0.464, 0.4691, 0.6557], ["O", 0.814, 0.0562, 0.8997], ["O", 0.9932, 0.0083, 0.9605], ["O", 0.177, 0.3387, 0.9597], ["Y", 0.026, 0.1644, 0.683], ["O", 0.5212, 0.9834, 0.6561], ["O", 0.1085, 0.3691, 0.7158], ["O", 0.4481, 0.1774, 0.7173], ["O", 0.1384, 0.0996, 0.909], ["O", 0.3252, 0.6565, 0.655], ["O", 0.0824, 0.2676, 0.8564], ["Y", 0.8661, 0.2525, 0.8686], ["O", 0.1112, 0.1511, 0.7589], ["O", 0.5204, 0.9087, 0.7126], ["O", 0.9261, 0.6527, 0.7033], ["O", 0.9693, 0.4799, 0.6552], ["Y", 0.0357, 0.8665, 0.9329], ["O", 0.0111, 0.3556, 0.9084], ["Zr", 0.5017, 0.5281, 0.8682], ["O", 0.1836, 0.8209, 0.9027], ["Y", 0.0087, 0.6958, 0.8704], ["O", 0.8382, 0.0966, 0.7128], ["O", 0.8646, 0.2569, 0.8188], ["O", 0.8922, 0.5822, 0.9119], ["Y", 0.3634, 0.2328, 0.9176], ["O", 0.9326, 0.839, 0.7739], ["Y", 0.9998, 0.1666, 0.9315], ["Zr", 0.1913, 0.6148, 0.7633], ["O", 0.9719, 0.4961, 0.7643], ["O", 0.6241, 0.6878, 0.839], ["O", 0.5244, 0.9073, 0.8234], ["Y", 0.3277, 0.8325, 0.6812], ["O", 0.3556, 0.1668, 0.9596], ["O", 0.2338, 0.9229, 0.7111], ["O", 0.0292, 0.5093, 0.9621], ["O", 0.7324, 0.5301, 0.7731], ["Y", 0.757, 0.6916, 0.8025], ["Y", 0.6453, 0.0735, 0.9241], ["Y", 0.7525, 0.8656, 0.8726], ["O", 0.6905, 0.8036, 0.7139], ["Y", 0.0118, 0.1758, 0.8063], ["O", 0.496, 0.1497, 0.8213], ["Y", 0.9013, 0.2781, 0.7445], ["Zr", 0.8201, 0.4684, 0.6804], ["O", 0.1034, 0.3695, 0.7756], ["Zr", 0.2466, 0.3608, 0.7483], ["O", 0.1797, 0.8323, 0.9606], ["O", 0.4861, 0.9693, 0.9581], ["O", 0.615, 0.6726, 0.8992], ["O", 0.9, 0.9871, 0.8377]]}, "definitions": "The barrier for holes is the channel's valence edge less the insulator's, and that for electrons is the insulator's conduction edge less the channel's. By our own rule, the glass's valence edge passes over one filled level for every 20 anions, which in oxides usually puts it 0.2 to 0.7 eV under the highest, and with nitrogen can put it further. Its conduction edge passes over up to as many empty levels that are spread over fewer than ten atoms.", "run_times": ["r²SCAN and HSE06 on the channel's crystal (4 atoms): 11 s on 16 vCPUs (Intel Xeon).", "melt, quench and vibrations of the glass with PET-MAD, 6 runs (100 atoms): 1,414 to 1,990 s each on 4 vCPUs (AMD EPYC).", "r²SCAN relaxation of the glass in the DFT code, 6 runs (100 atoms): 198 to 527 s each on 16 vCPUs (AMD EPYC, Intel Xeon).", "levels of the glass in the DFT code, once with HSE06 and twice with dielectric-dependent PBE0, 6 runs (100 atoms): 188 to 588 s each on 16 vCPUs (AMD EPYC, Intel Xeon).", "melt and quench of the insulator on the channel with PET-MAD, 10 runs (285 atoms): 1,338 to 1,732 s each on 16 vCPUs (AMD EPYC, Intel Xeon).", "r²SCAN relaxation of the stack in the DFT code, 10 runs (375 atoms): 435 to 827 s each on 16 vCPUs (AMD EPYC, Intel Xeon)."]}